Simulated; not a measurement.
{"formula": "CrNiIr", "space_group": "Imm2", "property": "magnetic ground state among collinear orders", "method": {"name": "r²SCAN", "program": "dft", "known_error": "On metals of V to Ni other than oxides and halides in our tests, it told rightly whether a magnet has a net moment or is an antiferromagnet in 82 of 96, made strong magnets' net moments 14% too large on average, and gave moments to 13 of 22 that have no magnetic order. Its competing phases and elements may have used any of our builds. Put on one zero, their energies agreed within 0.13 meV per atom in nine of ten, but about one magnetic run in fifty ended in another state."}, "notes": ["The moments are spins alone, and a site's is that within a sphere whose radius is about 0.4 of its atom's shortest bond.", "The values with spin–orbit coupling rest on a further run, with no atom moved and the spins started along c. All the others leave it out.", "r²SCAN puts the magnetic metals Cr, Fe and Co too low in energy beside many of their compounds, so one that has been made can seem unstable, most of all where that element is among its competing phases.", "Plain r²SCAN's moments in the antiferromagnetic metals that we tested were about right where the measured ones are large, but 1 to 2 μB too high where those are about 2 μB or less. Plain r²SCAN also gives moments, small or large, to many metals that have no magnetic order."], "caution": "Some of these results are doubtful; see the notes after them.", "structure": {"cell": {"a": 2.656, "b": 3.629, "c": 7.768}, "sites": [["Cr", "2a", 0, 0, 0], ["Ni", "2a", 0, 0, 0.3338], ["Ir", "2a", 0, 0, 0.6676]], "relaxed_in": "r²SCAN", "starting_structure": "a calculated one from the Alexandria database"}, "values": {"magnetic_order": "antiferromagnetic", "kind_of_order_is_decided_in_this_method": true, "net_moment_μB_per_formula_unit": 0.0, "site_moments_μB": {"Cr": [2.22, -2.22], "Ni": [0.25, -0.25], "Ir": [0.17, -0.17]}, "with_spin_orbit": {"sizes_of_spin_moments_μB": {"Cr": 2.22, "Ni": 0.23, "Ir": 0.16}}, "without_it_on_the_same_k_points": {"sizes_of_spin_moments_μB": {"Cr": 2.21, "Ni": 0.25, "Ir": 0.17}}, "list_of_orders": [{"order": "the ground state's order (spins opposed in all of the Cr–Cr pairs at 2.69 Å, all at 3.58 Å and 1/3 at 4.48 Å)", "energy_meV_per_magnetic_atom": -89}, {"order": "spins opposed in all of the Cr–Cr pairs at 2.69 Å, half at 3.58 Å and half at 4.48 Å", "energy_meV_per_magnetic_atom": -72}, {"order": "spins opposed in all of the Cr–Cr pairs at 2.69 Å, none at 3.58 Å and 2/3 at 4.48 Å", "energy_meV_per_magnetic_atom": -45}, {"order": "spins opposed in half of the Cr–Cr pairs at 2.69 Å, all at 3.58 Å and half at 4.48 Å", "energy_meV_per_magnetic_atom": -44}, {"order": "parallel spins on Cr with Ni opposed", "energy_meV_per_magnetic_atom": 0}]}, "ground_state": {"method": "r²SCAN", "program": "dft", "energy_above_hull_meV_per_atom": 77}, "notes_on_the_results": {"notes": ["By their coarse meshes of k-points, the list's energies can be several meV off.", "Spins are opposed in all of the Cr–Cr pairs at 2.66 Å and in all at 3.63 Å. The spins form alternating (110) layers, 2.1 Å apart.", "This is the lowest state found from 15 collinear starts. The list's distances and energies, per Cr, are from rougher runs with fewer k-points, on the structure relaxed from parallel spins. With the two compared states relaxed and with the full k-points, this state lies 103 meV per Cr below the state whose large Cr spins are parallel. The list leaves out further states, from −36 up."]}}